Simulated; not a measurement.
{"formula": "MgTiO3", "space_group": "R-3", "property": "point defect", "of": {"defect": "N on O's site"}, "method": {"name": "r²SCAN supercell at one k-point, searched from several starting structures in PBEsol, relaxed in VASP, given its energies by single points in our DFT code, corrected for its size, and set against HSE06's band edges", "program": "VASP 6.6.1 for the supercells' structures, with our DFT code for their energies, our DFT code for the band edges and the permittivity, and pydefect 0.10.1 for the correction", "known_error": "Twenty-four acceptors' levels were 0.26 eV from measured ones on average, and mostly too deep; formation energies were 0.5 eV off for Schottky and Frenkel pairs, nearly all in halides, and a like calculation of neutral oxygen vacancies was 0.8 eV off. All those tests but the oxygen vacancies' had VASP's energies for the supercells, and not our DFT code's. The cells weren't relaxed again in our DFT code, which would usually change the energies only slightly. A capture's relaxation and emission peak are more sensitive to that."}, "notes": ["Charges from +3 to −1 were calculated, in a supercell of 80 atoms whose images lie 10.1 Å apart. There, at one mean-value k-point, away from Γ, VASP relaxed 14 defect structures with PBEsol, and then, with r²SCAN, the best at each charge that the defect held. A relaxation stops, often at its first step in the second functional, once it is predicted to gain under 4 meV more in the first or 8 meV in the second, and that gain is counted. One that runs out of steps may have up to 50 meV left. The size correction (after Kumagai and Oba) uses a static permittivity of 12 to 21 by axis.", "No charge more positive than +3 was calculated, though it may reach one, so a level may be missing, and the formation energy too high. Only the nearest neighbours are listed, so longer bonds may be left out. In such a compound of Ti, HSE06's gap may be too wide as well as too narrow, and the levels' depths err with it. The edges' error also passes into the formation energies of charged states, and of those with a shallow or localised carrier.", "The remaining notes are on the crystal's structure and ground state.", "In a wide-gap oxide of Ti, V, Nb, Ta, Mo or W, the gap in r²SCAN is typically 0 to 15% below the measured edge of absorption, by our tests."], "caution": "Some of these results are doubtful; see the notes after them.", "values": {"host_band_gap_eV": 5.31, "stable_charges": null, "transition_levels": [{"charges": "+3/+1", "above_valence_band_eV": null, "below_conduction_band_eV": null}, {"charges": "+1/0", "above_valence_band_eV": null, "below_conduction_band_eV": null}, {"charges": "0/-1", "above_valence_band_eV": 2.29, "below_conduction_band_eV": 3.02}], "formation_energy_with_fermi_level_at_valence_band_top_eV": {"+3": null, "+2": null, "+1": null, "0": 2.79, "-1": 5.07}, "formation_energy_with_fermi_level_in_mid_gap_eV": 2.42, "growth_for_these_energies": {"favours_the_defect": "most", "chemical_potentials_from_elements_at_0_K_eV": {"N": -1.03, "O": -3.7}, "in_equilibrium_with": ["N₂ gas at 1000 K and 1 bar", "solid MgO from the Materials Project", "solid TiN from the Materials Project"]}, "unpaired_electrons": {"+3": null, "+1": 0, "0": 1, "-1": 0}, "capture_of_a_carrier": {"charge_before": 0, "captures": "electron", "zero_phonon_line_eV": 3.02, "relaxation_energy_eV": null, "mean_phonon_energy_meV": null, "huang_rhys_factor": null, "classical_barrier_to_nonradiative_capture_eV": null, "emission_peak_if_radiative_eV": null, "emission_width_at_300_K_eV": null}}, "structure": {"cell": {"a": 5.054, "c": 13.879}, "sites": [["Mg", "6c", 0, 0, 0.1454], ["Ti", "6c", 0, 0, 0.356], ["O", "18f", 0.0177, 0.3717, 0.92]], "relaxed_in": "r²SCAN", "starting_structure": "a measured one from the Crystallography Open Database"}, "ground_state": {"method": "r²SCAN", "program": "our DFT code", "energy_above_hull_meV_per_atom": 0, "magnetic_order": "none"}, "notes_on_the_results": {"notes": ["Aligned by the mean electrostatic potential, HSE06's valence-band top lies 0.72 eV below r²SCAN's, and its conduction-band bottom 0.56 eV above r²SCAN's, whose gap is 4.03 eV with the supercell's settings. Unless it is said below, a deep level stays put while those edges move, so its depth changes by that edge's shift.", "The formation energies and levels are from single points in our DFT code with r²SCAN, at the same k-point, on the structures that VASP relaxed: the perfect cell's and the defect's at charges of +3, +2, +1, 0 and −1. The elements' energies are our DFT code's too, as the chemical potentials are. The structures, the spins, the orbitals that decide which states count and the relaxation that follows a capture are VASP's. So are r²SCAN's own gap and band edges above, and the energy by which the perfect crystal traps a carrier, which therefore compares only roughly with the energies here.", "At a charge of −1, it has 2 Ti at 1.82 to 1.96 Å and 2 Mg at 2.08 to 2.14 Å, where O had 2 Ti at 1.86 to 2.10 Å and 2 Mg at 2.05 to 2.15 Å. At a charge of 0, with one unpaired electron and 70% of the atoms' spin on one N, it has 2 Ti at 1.95 to 2.05 Å and 2 Mg at 2.10 to 2.22 Å, where O had 2 Ti at 1.86 to 2.10 Å and 2 Mg at 2.05 to 2.15 Å. At a charge of +3, it has 2 O at 1.47 Å and 1 Mg at 2.34 Å, where O had 2 Ti at 1.86 to 2.10 Å and 2 Mg at 2.05 to 2.15 Å, and lies 1.3 Å off the site.", "At a charge of +1 it or the atoms near it can rearrange, but the best such structure that was found misses being stable by 0.14 eV where it comes nearest: it has 1 O at 1.49 Å, 2 Ti at 2.05 Å and 1 Mg at 2.10 Å, where O had 2 Ti at 1.86 to 2.10 Å and 2 Mg at 2.05 to 2.15 Å, and lies 0.5 Å off the site, and one O atom has moved 1.0 Å towards the defect's site.", "At a charge of 0 the defect can capture an electron from the conduction-band bottom, which frees 3.02 eV. The energy that the atoms then give to phonons is too sensitive to the small forces that were left on the initial structure, so it isn't given, and nor is what follows from it. Any error in HSE06's gap passes into these energies. The electron is taken from its band's edge, though by this method it first traps itself in this crystal, by 0.71 eV, which would lower the zero-phonon line by as much.", "The closed shell at a charge of +1 came out unstable beside a stable open one, from whose structure it wasn't started. So a lower form or spin of it may have been missed, and its energy and levels aren't settled.", "These numbers aren't settled, and are only for information. With the Fermi level at the valence-band top, the formation energy came out at 0.90 eV at a charge of +1.", "N₂ and O₂ are taken as no richer than at 1000 K and 1 bar, and all else is at 0 K. With the Fermi level near enough to the valence-band top, or less than 0.24 eV below the conduction-band bottom, its energy is below zero, so it would form until it had pushed the Fermi level back.", "With two or more holes, this defect may have a lower structure than the search found, since the atoms around it can then bond or move in more ways than were tried. So the values that this is likeliest to change aren't given, and the others are for the structures that were found."]}, "run_times": {"this_property": ["Our DFT code, r²SCAN single point, 7 runs: from 4 s (10 atoms, 98 k-points) to 1.9 min (80 atoms, 1 k-point, spin-polarised, charged cell) on 4 vCPUs, summing to 6.6 min.", "Our DFT code, HSE06 single point with band energies (10 atoms, 4×4×4 k-mesh, bands at 4 k-points): 26 s on 16 vCPUs (AMD EPYC).", "Our DFT code, r²SCAN single point with band energies (10 atoms, 6×6×6 k-mesh, bands at 4 k-points): 7 s on 4 vCPUs (AMD EPYC).", "Our DFT code, r²SCAN DFPT Γ-point phonons, permittivity and Born charges with their ground state (10 atoms, 98 k-points, 98-point k-mesh for the density and further k-points of its own for the field's response): 7 s on 16 vCPUs (AMD EPYC).", "pydefect, finite-size charge corrections, 17 runs: 2 to 3 s each on 4 vCPUs (AMD EPYC), summing to 37 s.", "Its runs, timed or not, include those on the perfect crystal, and any on an element, but not those behind its hull of competing phases."]}}